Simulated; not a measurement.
{"formula": "PuAl3", "space_group": "Pm-3m", "property": "Bader charges", "method": {"name": "r²SCAN, with Bader's analysis of the density", "program": "our DFT code", "known_error": "In our tests on over 100 crystals, our DFT code's and VASP's mean charges of an element differed by 0.01 e in the median, and by about 0.3 e at most, in perchlorates, where our DFT code's match a calculation with all the electrons."}, "notes": ["Sites are numbered by element in the order of the structure's list, and are given only where an element's atoms differ by 0.05 e or more.", "A range is over the atoms of one site, which the magnetic order or its distortion makes unlike.", "A Bader charge is not an oxidation state: in a salt it's usually smaller, and in an alloy it also counts how the atoms share the space.", "Our own script averages the atoms' charges, and gives any maximum of the density on a bond between two like atoms of a non-metal or metalloid to those atoms.", "Electrons between the atoms, as in an electride, count as an atom's unless the density has a maximum there.", "The values leave out spin–orbit coupling.", "The remaining notes are on the crystal's structure and ground state.", "A real form can lie above another if it is made at high pressure or temperature. DFT can also misrank two forms, as r²SCAN puts rutile above anatase, and hcp Co above bcc.", "A partly filled 5f shell has several states in r²SCAN, and a calculation can end in one that is up to 0.1 eV per atom above the lowest, with another gap and another ranking of the magnetic orders. In our tests, r²SCAN's volumes for metals with moments on plutonium ran from 6% too small to 10% too large.", "The ground state's moments on plutonium are the spins alone, without the orbital moments that spin–orbit coupling brings. The real moments on plutonium, and their order, may be quite different, and in many such metals they vanish.", "DFT can miss strong correlation in the 5f bands of plutonium, so the real states at the Fermi level may be quite different.", "r²SCAN can give a metal moments that are too large, or that the real one lacks, and can choose the wrong order."], "caution": "The crystal's structure or ground state is in some doubt; see the notes after the results.", "values": {"mean_charges_e": {"Pu": 0.5, "Al": -0.17}, "charges_of_unlike_sites_e": {"Al": {"from": -0.2, "to": -0.11}}, "mean_basin_volumes_Å3": {"Pu": 22.5, "Al": 18.2}}, "structure": {"cell": {"a": 4.257}, "sites": [["Pu", "1a", 0, 0, 0], ["Al", "3c", 0, 0.5, 0.5]], "relaxed_in": "r²SCAN", "starting_structure": "a calculated one from the Materials Project"}, "ground_state": {"method": "r²SCAN", "program": "our DFT code", "energy_above_hull_meV_per_atom": 19, "magnetic_order": "antiferromagnetic"}, "notes_on_the_results": {"notes": ["The remaining notes are on the crystal's structure and ground state.", "The crystal lies 19 meV per atom above another structure of this formula, one from the Materials Project in space group R-3m.", "In its magnetic order, a distortion strains the crystal by up to 1.1%, which is averaged out in the structure that is given.", "Spin–orbit coupling takes the ground state's density of states at the Fermi level from 0.80 to 0.97 per eV per atom. So large a change may come from a sharp peak, and is then unreliable."]}, "run_times": {"this_property": ["Our DFT code, r²SCAN single point with Bader charges (8 atoms, 588 k-points, spin-polarised): 58 s on 4 vCPUs (AMD EPYC)."]}}